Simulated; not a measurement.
{"formula": "Mg2CrRh9", "space_group": "P4/mmm", "property": "magnetic moments under pressure", "method": {"name": "r²SCAN, from cells of slightly less and more volume with the shape and atoms relaxed, at 0 K", "program": "dft", "known_error": "In our tests of r²SCAN on three strongly magnetic metals, the net moment's fall with pressure was within 12% of the measured one in two of them, but three times too small in YFe₂, and in 29 crystals whose d ln m/d ln V was 1 or more, another meta-GGA found no magnetic order in half, and typically differed by a factor of two in the rest."}, "notes": ["The remaining notes are on the crystal's structure and ground state.", "r²SCAN puts the magnetic metals Cr, Fe and Co too low in energy beside many of their compounds, so one that has been made can seem unstable, most of all where that element is among its competing phases.", "r²SCAN can give a metal moments that are too large, or that the real one lacks, and can choose the wrong order."], "structure": {"cell": {"a": 3.813, "c": 11.533}, "sites": [["Mg", "2g", 0, 0, 0.3324], ["Cr", "1a", 0, 0, 0], ["Rh", "1c", 0.5, 0.5, 0], ["Rh", "2e", 0, 0.5, 0.5], ["Rh", "2h", 0.5, 0.5, 0.3299], ["Rh", "4i", 0, 0.5, 0.1602]], "relaxed_in": "r²SCAN", "starting_structure": "a calculated one from the Alexandria database"}, "values": {"log_moment_slope_with_log_volume": 1.37, "hydrostatic_bulk_modulus_GPa": 208}, "ground_state": {"method": "r²SCAN", "program": "dft", "energy_above_hull_meV_per_atom": 42, "magnetic_order": "antiferromagnetic"}, "notes_on_the_results": {"notes": ["With 2% less and more volume (steps of 0.02 in ln V), and the shape and atoms relaxed, in the same magnetic order, the pressure changes by +4.36 and −3.95 GPa, which is a bulk modulus of 208 GPa. Each 1% of volume changes a by 0.33% and c by 0.34%.", "The integral of the spin density's size, which is 0.29 μB per atom, changes by −2.77% when squeezed and by +2.69% when stretched, so d ln m/d ln V is 1.37."]}, "run_times": {"this_property": ["r²SCAN relaxation in a fixed cell, 5 runs (24 atoms, 294 k-points, spin-polarised): from 22 s (2 steps) to 1.9 min (3 steps) on 16 vCPUs, summing to 5.2 min."]}}